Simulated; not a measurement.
{"formula": "Ba3TiSn2O9", "space_group": "P-3m1", "property": "Raman spectrum", "method": {"name": "harmonic modes at Γ, from force constants, Born charges and Raman tensors by perturbation theory in r²SCAN, with Placzek's formula for a powder's areas at 532 nm and 300 K, off resonance", "program": "The DFT code, with our own scripts for the modes, their symmetries and their areas", "known_error": "In our tests on 40 insulators, half of 110 measured Raman lines were met within 1.4%, and nine in ten within 7%; the line of largest area was the one that is measured strongest in 8 of 10 crystals (whose spectra we took from memory), and no efficiency was set against a measured one."}, "notes": ["Strongest means of largest area. Widths aren't calculated, and a narrow line may stand taller.", "Only a few kinds of bond are examined in naming a mode's motion, so it may also stretch others.", "The values leave out spin–orbit coupling.", "The remaining notes are on the crystal's structure and ground state.", "In a wide-gap oxide of Ti, V, Nb, Ta, Mo or W, the gap in r²SCAN is typically 0 to 15% below the measured edge of absorption, by our tests."], "structure": {"cell": {"a": 5.777, "c": 7.077}, "sites": [["Ba", "1a", 0, 0, 0], ["Ba", "2d", "1/3", "2/3", 0.3347], ["Ti", "1b", 0, 0, 0.5], ["Sn", "2d", "1/3", "2/3", 0.829], ["O", "3e", 0.5, 0, 0], ["O", "6i", 0.1626, 0.8374, 0.6613]], "relaxed_in": "r²SCAN", "starting_structure": "a calculated one from the Alexandria database"}, "values": {"lines_allowed_by_symmetry": 9, "strongest_line_cm-1": 485, "strongest_line_percent_of_area": 60, "strongest_line_efficiency_1e-9_per_cm_per_sr": 99, "total_efficiency_1e-9_per_cm_per_sr": 170, "lines": [{"frequency_cm-1": 112, "symmetry": "Eg", "area_percent_of_strongest": 7, "kinetic_energy_and_motion": "Ba 94%"}, {"frequency_cm-1": 113, "symmetry": "A1g", "area_percent_of_strongest": 5, "kinetic_energy_and_motion": "Ba 92%"}, {"frequency_cm-1": 179, "symmetry": "Eg", "area_percent_of_strongest": 8, "kinetic_energy_and_motion": "O 75%, Sn 21%"}, {"frequency_cm-1": 251, "symmetry": "A1g", "area_percent_of_strongest": 5, "kinetic_energy_and_motion": "Sn 87%"}, {"frequency_cm-1": 265, "symmetry": "Eg", "area_percent_of_strongest": 31, "kinetic_energy_and_motion": "Sn 73%, O 26%"}, {"frequency_cm-1": 381, "symmetry": "Eg", "area_percent_of_strongest": 9, "kinetic_energy_and_motion": "O 99%"}, {"frequency_cm-1": 419, "symmetry": "A1g", "area_percent_of_strongest": 2, "kinetic_energy_and_motion": "O 96%"}, {"frequency_cm-1": 485, "symmetry": "Eg", "area_percent_of_strongest": 100, "kinetic_energy_and_motion": "O 99%; stretches Sn–O and Ti–O"}, {"frequency_cm-1": 743, "symmetry": "A1g", "area_percent_of_strongest": "<1", "kinetic_energy_and_motion": "O 98%; stretches Sn–O and Ti–O"}], "optical_modes_by_where_symmetry_allows_them": {"Raman": "4A1g + 5Eg", "infrared": "7A2u + 9Eu", "neither Raman nor infrared": "2A1u + A2g"}, "mean_electronic_permittivity": 4.68}, "ground_state": {"method": "r²SCAN", "program": "dft", "energy_above_hull_meV_per_atom": 0, "magnetic_order": "none"}, "notes_on_the_results": {"notes": ["For the three strongest lines, the sites with at least 15% of the kinetic energy are: O2 (99%) in the Eg line at 485 cm⁻¹; Sn (73%) and O2 (26%) in the Eg line at 265 cm⁻¹; O2 (99%) in the Eg line at 381 cm⁻¹. An element's sites are numbered in the structure's order.", "A separate calculation of its harmonic spectrum, by frozen waves, found no imaginary mode at its own wavevectors."]}, "run_times": {"this_property": ["r²SCAN DFPT Γ-point phonons, permittivity and Born charges with their ground state (15 atoms, 4×4×4 k-mesh, further k-points of its own for the field's response): 30 s on 16 vCPUs (AMD EPYC).", "r²SCAN DFPT Raman tensors and χ⁽²⁾ with their ground state (15 atoms, 3×3×3 k-mesh, 180-point k-mesh for the density and further k-points of its own for the field's response): 78 s on 16 vCPUs (Intel Xeon).", "Together these used 29 vCPU-minutes."]}}